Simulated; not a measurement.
{"formula": "Ti6Sb2P", "space_group": "P-62m", "property": "orbital make-up of the electronic states", "method": {"name": "r²SCAN, with Löwdin's projections of the states", "program": "our DFT code", "known_error": "In our tests on 61 crystals, our DFT code and VASP agreed within 0.05 eV on a centre and 1 point on a share nine times in ten, but another choice of orbitals often changes a share by 10 to 60% of itself, and typically moves a centre by 0.1 eV, or by 0.3 for an early metal's d and 0.7 for a metal's p."}, "notes": ["Our DFT code projects the states on free atoms' orbitals, made orthogonal by Löwdin's method, and our own script averages over energy, so counts and shares are approximate.", "A shell's centre is the mean energy of the middle 80% of its filled states, over all its element's atoms, and its marks are the means around their 10% and 90% points. Its count includes its share of the bonds, so a formally empty shell has one too.", "Energies are from the Fermi level, and states are counted down to −17 eV. A shell may have gaps between its marks, so its centre is a mean and needn't be a level. Weight in a distant band can pull a mark far out, and the centre too.", "Densities of states are of both spins, and are converged to about 5%, except beside narrow peaks and in dips. Those at the Fermi level are averaged over about 0.1 eV, so beside a steep edge they take in its tail.", "The rest of the states lies in shells that aren't named, such as most elements' outer s, or in no orbital, as between the atoms. Most metals' empty p shells aren't projected on, so their neighbours' counts and shares take in part of that weight.", "These states are calculated without spin–orbit coupling, which would split Sb 5p."], "values": {"filled_shells": {"Ti 3d": {"electrons_per_atom": 3.1, "centre_eV": -1.76, "lower_mark_eV": -5.0, "upper_mark_eV": -0.4}, "Sb 5s": {"electrons_per_atom": 1.5, "centre_eV": -10.65, "lower_mark_eV": -11.4, "upper_mark_eV": -8.3}, "Sb 5p": {"electrons_per_atom": 3.8, "centre_eV": -4.02, "lower_mark_eV": -5.7, "upper_mark_eV": -2.2}, "P 3p": {"electrons_per_atom": 3.8, "centre_eV": -4.7, "lower_mark_eV": -5.9, "upper_mark_eV": -3.5}}, "states_at_the_fermi_level_per_eV_per_atom": 0.9, "mean_states_per_eV_per_atom_in_ranges_from_the_fermi_level": {"−1.5 to 0 eV": 0.94, "−0.3 to 0 eV": 0.65, "0 to 0.3 eV": 1.3, "0 to 1.5 eV": 1.01}, "shares_at_the_fermi_level_percent": {"Ti 3d": 90, "Sb 5p": 2, "P 3p": 1, "the rest": 6}, "states_at_the_fermi_level_per_eV_per_atom_of_its_element": {"Ti 3d": 1.22, "Sb 5s": 0.011, "Sb 5p": 0.097, "P 3p": 0.08}}, "structure": {"cell": {"a": 7.084, "c": 3.599}, "sites": [["Ti", "3f", 0.237, 0, 0], ["Ti", "3g", 0.6263, 0, 0.5], ["Sb", "2c", "1/3", "2/3", 0], ["P", "1b", 0, 0, 0.5]], "relaxed_in": "r²SCAN", "starting_structure": "a calculated one from the Open Quantum Materials Database"}, "ground_state": {"method": "r²SCAN", "program": "our DFT code", "energy_above_hull_meV_per_atom": 0, "magnetic_order": "none"}, "notes_on_the_results": {"notes": ["Within 1.5 eV of the Fermi level the density of states, per eV and atom and averaged over about 0.1 eV, is highest (1.93) at −1.35 eV. It stays above half of that from −1.63 to −1.02 eV, which reaches beyond those 1.5 eV. Within 1.5 eV of the Fermi level it is lowest (0.34) at −0.35 eV."]}, "run_times": {"this_property": ["Our DFT code, r²SCAN single point with density of states (9 atoms, 360 k-points, 2,178-point k-mesh for the density of states): 23 s on 16 vCPUs (AMD EPYC)."]}}